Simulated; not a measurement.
{"film": "amorphous In–Ga–Sn oxide (In:Ga:Sn = 1:1:1)", "defect": "one added H", "series": "Added H atoms in amorphous In–Ga–Sn oxide (In:Ga:Sn = 1:1:1), from site to site", "method": "Plane-wave PAW DFT in our DFT code, at the one k-point (¼, ¼, ¼) and at the film's own fixed lattice. r²SCAN found the structures, with the middle of a smooth cutoff at 330 eV in the searches and then at 540 eV. HSE06, DD-PBE0 and HISS are single points at those structures, at 510 eV. DD-PBE0 has 1/ε∞ = 0.269 of exact exchange, by the film's calculated ε∞, and HISS is a double range-separated hybrid. An even number of electrons was relaxed without spin, and then tested for a lower magnetic state in r²SCAN, but in the hybrids only at saddles with a narrow gap. \"HSE06, relaxed\" is no single point, but has each structure converged again in HSE06. At each charge DFT relaxed starting structures about the site, and for a full shell that stayed there a learned potential proposed more. The lowest form at the site was taken, which needn't be the lowest in the cell. Where hops were searched, it then settled, step by step, into any lower minimum that it reaches with its electrons kept, either over less than 0.2 eV or, if that minimum is no hop away, by a way no higher than its lowest hop. Values are for the settled form unless they say otherwise. H was searched throughout one sphere, of radius 3.5 Å about an O, so its forms lie at different places. At +1 it's a hydroxyl. At −1 it was searched as H⁻ on metal, and separately as a hydroxyl beside two electrons that metals trap within 4.2 Å of the H, and a level takes the lower of those in each method unless it says otherwise. That second search mostly began by drawing two metals together as the O between them made way, or by making room for a lone pair on any Sn, Sb or Ge. It had no learned potential, hops or settling, so how fast its form arises is unknown, and charge 0 wasn't started from it. A hop moves an O or H by over 1.5 Å to another site, or changes what an H is bonded to. It keeps any trapped electrons at every minimum and saddle on its way, and in r²SCAN has a barrier back of at least 0.15 eV. Its barrier is r²SCAN's highest saddle over the start, with no zero-point energy or correction for images. Where it has several, those within 0.1 eV of that one were tested too, and some lower ones, as where its prefactor is large. Its rate adds the waiting time over any of them that lengthens the wait by a quarter or more in some method. An untested one may still be the slowest. A rate is along that one way, and counts no time in any minimum but the start. A hop's end may fall further. A single hop may be undone, so these aren't the activation energies of diffusion. Climbing-image nudged elastic bands (NEBs) ran towards the likeliest neighbouring minima. A saddle was sought at each hump, and any that converged was relaxed down both sides, until saddles, or NEBs with no hump, joined the two ends, or a few rounds had run. The lowest hops found are given, with each sort of end in turn. Rates are from harmonic transition-state theory with quantum modes and no thermal expansion, times Skodje and Truhlar's tunnelling factor for a parabolic barrier. A prefactor is one saddle's rate divided by exp(−barrier/kT), so it includes the zero-point energy, which the barrier leaves out. Every method's rate has r²SCAN's prefactor, in which any other mode within 15 cm⁻¹ of zero counts as 15. The modes are the whole cell's, at the lower cutoff. Structures and charges are r²SCAN's. A metal counts as bonded to O and to H within 2.65 and 2.45 Å for In, 2.35 and 2.2 Å for Ga and 2.6 and 2.35 Å for Sn. A bond to O is broken or made if it passes that by 0.15 Å on both sides. Coordinates are in Å from the O, the vacant site, the H or the middle of two H.", "film's_making": "The film is modelled by 6 cubic and periodic cells of 152 atoms, with no surface and no hydrogen of their own. They're fully oxidised (In at +3, Ga at +3, Sn at +4), so no cation dopes them, and they have no carriers. A learned potential cooled each from a melt, at 30 K/ps from 1,900 to 700 K, at no pressure. Its cations began mixed at random, and cells so small can't show whether they would separate. r²SCAN relaxed the cells to zero pressure, though a cube keeps a shear stress, mostly of 1 to 2 GPa, and aged them: it put a vacancy (neutral, and +2) or a proton at each O, or a hydride beside each metal atom, relaxed, undid that and relaxed again, and kept forms that were over 0.04 eV lower with no O–O or metal–metal bond. A wider search can still find lower ones. A sputtered or ALD film isn't made so, and its structure may differ.", "known_errors": "A random sample of defects was repeated, across some tens of amorphous oxides of In or Sn with various other cations. At the same structures, 55 r²SCAN barriers differed in VASP by 0.04 eV (root mean square; 5% of their mean). Against the RPA at the same structures, 227 barriers differed by 14% of their mean in r²SCAN, 8% in HSE06, 7% in DD-PBE0 and 18% in HISS (root mean squares). On average r²SCAN's were 7% lower, and HISS's 7% higher. The following tests are of the same methods in amorphous In–Ga–Zn oxides, and not in this film. At 34 sites r²SCAN's search was repeated with twice the effort and another seed. Of their 50 lowest barriers, 37 stayed within 0.05 eV. The rest moved by a median of 24%, and three several-fold, mostly as the defect began in another form. At the full cutoff and with opposite finite differences, 12 hops' r²SCAN prefactors moved by 0.08 of a decade (root mean square; 20%), but the harmonic approximation itself wasn't tested. Converged again in cells eight times as large, in r²SCAN at the lower cutoff, 61 barriers moved by 0.10 eV (root mean square; 12% of their mean), and most where the defect rearranges the film widely. Nine more had saddles whose filled level lay over r²SCAN's conduction edge or within 0.3 eV of it, and at least four of those ionised. Even with their electrons kept at the defect, the nine fell by 25% on average (17% in HSE06 at those structures), and two by over 75%. ", "lab_check": "Nothing that this method gives for defects in this film has been checked against measurements. Against six measured amorphous oxides with Sn or Mg, HSE06's gaps were on average 31% too narrow, and HISS's and DD-PBE0's 12 and 15% off (root mean squares). What follows is of the same method in oxides of In, Ga and Zn alone. We found no measurement of single hops in a film, or of H⁻'s, so only H⁺'s long-range diffusion was tested. For H⁺ in crystalline In₂O₃, HSE06's diffusivity at 450 °C was 6 times the measured one, within our bar of 30 times, but its activation energy was 44% (0.21 eV) too high, which misses our bar of 25%. In amorphous InGaZnO₄, HSE06's diffusivity (a geometric mean of eight cells) was off from four measured ones by a factor of 12 (from the logarithms' root mean square), within the bar of 30, being about 12 times too low at 100 °C and 19 times too high at 400. Its activation energy was 54% (0.44 eV) over the slope through those four, which misses the bar of 25%, and the other methods' were 46 to 68% over. The search was widened after the first comparison, in which HSE06 had a factor of 14 and 61%. The four are from one study, by way of a later paper's figure, of films rich in H whose ratio we took to be 1:1:1, and don't lie on one line: deuterium's slope up to 200 °C is 0.89 eV, and H's from 300 °C is 1.29. In crystalline ZnO, where we set no bar as measured slopes disagree, HSE06's diffusivity at 300 °C was about 85 times two measured ones, which traps may lower. Models of films' anneals and transistors' drift that were built on like calculations have missed their tests against measurements.", "cell": {"atoms": "In19 Ga19 Sn19 O95", "side_Å": 12.46, "film's_density_g/cm³": 6.24}, "site": "cell 1, site 128, an O that was chosen at random, apart from its cell's others", "charges": [{"charge": "+1", "start": {"hydrogen_is": "a hydroxyl", "hydrogen": [{"nearest_O_Å": 0.972, "next_O_Å": 2.3, "between_those_O_Å": 3.2, "nearest_O's_metals": "Sn at 2.13 Å (5 O), Sn at 2.34 Å (6 O)", "Bader_charge_e": 0.59}]}, "search": "19 relaxations at neighbouring places, 27 NEBs and 34 saddles", "hops": [{"hop": "the proton moves to another O", "saddles_on_the_way": 1, "H_moves_Å": [2.36], "film's_change": {"furthest_move": "O by 0.28 Å", "bonds_broken": "1 In–O"}, "saddle": {"its_unstable_mode_moves_most": "H", "hydrogen": [{"nearest_O_Å": 1.183, "next_O_Å": 1.38, "between_those_O_Å": 2.54, "nearest_O's_metals": "Ga at 1.93 Å (4 O), In at 2.31 Å (5 O), In at 2.37 Å (5 O)", "Bader_charge_e": 0.61}], "atoms_within_3.5_Å_of_the_moving_H_xyz": "H 0.00 0.00 0.00; O 0.73 0.92 0.10; O -1.08 -0.86 0.03; Ga 1.02 0.63 1.98; In -0.77 2.08 -1.22; O 1.14 -1.26 1.98; O -2.02 1.94 0.46; Sn -2.80 0.07 0.72; O 2.78 -0.95 -0.61; O 0.61 -1.19 -2.70; O -1.81 0.75 -2.42; O -0.38 1.56 2.71; Sn -0.81 -3.09 0.49; O 1.15 -3.09 -0.06; In -1.56 -1.29 -2.68; In 2.24 2.60 -0.62", "imaginary_wavenumber_cm⁻¹": 1087}, "end": {"hydrogen_is": "a hydroxyl", "hydrogen": [{"nearest_O_Å": 1.032, "next_O_Å": 1.51, "between_those_O_Å": 2.52, "nearest_O's_metals": "Ga at 1.93 Å (4 O), In at 2.16 Å (5 O), In at 2.60 Å (5 O)", "Bader_charge_e": 0.64}]}, "end_over_the_start_eV": {"r²SCAN": 0.06, "HSE06": 0.09, "DD-PBE0": 0.1, "HISS": 0.18, "HSE06, relaxed": -0.01}, "barrier_eV": {"r²SCAN": 0.97, "HSE06": 1.1, "DD-PBE0": 1.13, "HISS": 1.31, "HSE06, relaxed": 1.09}, "barrier's_range_across_methods": {"eV": 0.34, "percent_of_their_mean": 30}, "repeats": [{"method": "r²SCAN in VASP 6.6.1, with its usual PAW potentials (In_d, Ga_d, Sn_d, O and H), at 600 eV and at the same k-point and structures. Where a filled level lies within 0.5 eV of the conduction edge, the lower of a singlet and a triplet is taken. A charged cell's PBEsol start warns of BRMIX, as it begins from neutral atoms.", "barrier_eV": 0.91}], "zero-point_change_eV": -0.16, "rates": {"100 °C": {"prefactor_THz": 8600.0, "log10_of_the_rate_per_second": {"r²SCAN": 2.8, "HSE06": 1.0, "DD-PBE0": 0.6, "HISS": -1.7, "HSE06, relaxed": 1.2}, "range_in_decades": 4.5, "H's_rate_over_D's": 5.9}, "250 °C": {"prefactor_THz": 1600.0, "log10_of_the_rate_per_second": {"r²SCAN": 5.8, "HSE06": 4.6, "DD-PBE0": 4.3, "HISS": 2.6, "HSE06, relaxed": 4.7}, "range_in_decades": 3.2, "H's_rate_over_D's": 3.3}, "400 °C": {"prefactor_THz": 740.0, "log10_of_the_rate_per_second": {"r²SCAN": 7.6, "HSE06": 6.6, "DD-PBE0": 6.4, "HISS": 5.1, "HSE06, relaxed": 6.7}, "range_in_decades": 2.5, "H's_rate_over_D's": 2.5}}}, {"hop": "the proton moves to another O", "saddles_on_the_way": 1, "H_moves_Å": [2.13], "film's_change": {"furthest_move": "O by 0.77 Å", "move_over_0.5_Å": "1 O and 1 Ga", "bonds_broken": "2 Ga–O and 1 Sn–O", "bonds_made": "2 In–O and 1 Sn–O"}, "saddle": {"its_unstable_mode_moves_most": "H", "hydrogen": [{"nearest_O_Å": 1.227, "next_O_Å": 1.27, "between_those_O_Å": 2.41, "nearest_O's_metals": "In at 2.10 Å (5 O), Sn at 2.26 Å (6 O), In at 2.29 Å (7 O)", "Bader_charge_e": 0.59}], "atoms_within_3.5_Å_of_the_moving_H_xyz": "H 0.00 0.00 0.00; O -0.76 0.04 0.96; O 0.19 0.24 -1.24; Sn -1.62 1.10 -0.83; In 0.00 1.19 2.55; Sn 0.87 -2.65 -0.70; O 0.86 -2.43 1.29; O 2.78 -0.44 0.76; O -2.73 -0.46 -1.06; O -0.50 2.85 -0.66; O 1.30 2.31 1.46; In -1.12 -1.91 2.10; O -1.14 -2.88 -0.21; In 1.01 2.29 -2.02; Ga 2.77 1.46 0.76; O 0.96 -0.63 3.26; O 0.27 -2.28 -2.61", "imaginary_wavenumber_cm⁻¹": 1270}, "end": {"hydrogen_is": "a hydroxyl", "hydrogen": [{"nearest_O_Å": 0.975, "next_O_Å": 2.25, "between_those_O_Å": 2.83, "nearest_O's_metals": "In at 2.17 Å (6 O), Sn at 2.26 Å (6 O), In at 2.43 Å (7 O)", "Bader_charge_e": 0.58}]}, "end_over_the_start_eV": {"r²SCAN": 0.45, "HSE06": 0.29, "DD-PBE0": 0.27, "HISS": 0.15, "HSE06, relaxed": 0.27}, "barrier_eV": {"r²SCAN": 1.03, "HSE06": 0.94, "DD-PBE0": 0.95, "HISS": 0.94, "HSE06, relaxed": 0.92}, "barrier's_range_across_methods": {"eV": 0.11, "percent_of_their_mean": 12}, "zero-point_change_eV": -0.05, "rates": {"100 °C": {"prefactor_THz": 44.0, "log10_of_the_rate_per_second": {"r²SCAN": -0.3, "HSE06": 0.9, "DD-PBE0": 0.9, "HISS": 1.0, "HSE06, relaxed": 1.2}, "range_in_decades": 1.5, "H's_rate_over_D's": 7.2}, "250 °C": {"prefactor_THz": 11.0, "log10_of_the_rate_per_second": {"r²SCAN": 3.1, "HSE06": 4.0, "DD-PBE0": 3.9, "HISS": 4.0, "HSE06, relaxed": 4.2}, "range_in_decades": 1.1, "H's_rate_over_D's": 3.5}, "400 °C": {"prefactor_THz": 5.8, "log10_of_the_rate_per_second": {"r²SCAN": 5.0, "HSE06": 5.7, "DD-PBE0": 5.7, "HISS": 5.7, "HSE06, relaxed": 5.9}, "range_in_decades": 0.8, "H's_rate_over_D's": 2.6}}}, {"hop": "the proton moves to another O", "saddles_on_the_way": 1, "H_moves_Å": [4.26], "film's_change": {"furthest_move": "Ga by 0.51 Å", "move_over_0.5_Å": "1 Ga", "bonds_broken": "1 Ga–O"}, "saddle": {"its_unstable_mode_moves_most": "H", "hydrogen": [{"nearest_O_Å": 1.161, "next_O_Å": 1.29, "between_those_O_Å": 2.44, "nearest_O's_metals": "Sn at 2.06 Å (5 O), In at 2.08 Å (5 O)", "Bader_charge_e": 0.58}], "atoms_within_3.5_Å_of_the_moving_H_xyz": "H 0.00 0.00 0.00; O -0.40 -1.00 0.43; O 0.60 1.00 -0.55; Sn 1.57 -1.53 0.15; Sn -0.77 2.13 0.38; In -1.72 -1.17 -1.17; O 1.07 -1.23 -1.82; O -2.29 1.02 -0.21; O -0.36 1.30 2.15; In 0.77 0.71 -2.72; O 1.47 -1.35 2.14; O -1.26 -0.04 -2.82; In -0.43 -0.68 3.12", "imaginary_wavenumber_cm⁻¹": 721}, "end": {"hydrogen_is": "a hydroxyl", "hydrogen": [{"nearest_O_Å": 0.982, "next_O_Å": 1.8, "between_those_O_Å": 2.75, "nearest_O's_metals": "In at 2.11 Å (5 O), Sn at 2.19 Å (6 O), In at 2.55 Å (6 O)", "Bader_charge_e": 0.59}]}, "end_over_the_start_eV": {"r²SCAN": 0.16, "HSE06": 0.07, "DD-PBE0": 0.05, "HISS": -0.05, "HSE06, relaxed": 0.05}, "barrier_eV": {"r²SCAN": 1.08, "HSE06": 0.92, "DD-PBE0": 0.92, "HISS": 0.86, "HSE06, relaxed": 0.91}, "barrier's_range_across_methods": {"eV": 0.22, "percent_of_their_mean": 23}, "zero-point_change_eV": -0.03, "rates": {"100 °C": {"prefactor_THz": 5.2, "log10_of_the_rate_per_second": {"r²SCAN": -1.8, "HSE06": 0.3, "DD-PBE0": 0.3, "HISS": 1.1, "HSE06, relaxed": 0.5}, "range_in_decades": 2.9, "H's_rate_over_D's": 3.5}, "250 °C": {"prefactor_THz": 2.5, "log10_of_the_rate_per_second": {"r²SCAN": 2.0, "HSE06": 3.5, "DD-PBE0": 3.6, "HISS": 4.1, "HSE06, relaxed": 3.7}, "range_in_decades": 2.1, "H's_rate_over_D's": 2.5}, "400 °C": {"prefactor_THz": 1.7, "log10_of_the_rate_per_second": {"r²SCAN": 4.2, "HSE06": 5.3, "DD-PBE0": 5.4, "HISS": 5.8, "HSE06, relaxed": 5.4}, "range_in_decades": 1.6, "H's_rate_over_D's": 2.1}}}]}, {"charge": "−1", "start": {"hydrogen_is": "H on metal", "hydrogen": [{"nearest_O_Å": 2.491, "its_metals": "In at 1.76 Å (4 O)", "Bader_charge_e": -0.41}]}, "search": "41 relaxations at neighbouring places, 17 NEBs and 24 saddles", "ionising": "It can give electrons to the conduction band, as it becomes a hydroxyl. In r²SCAN the lowest such way found has its top 0.75 eV over the start. That is only an upper bound, and has no rate, since the band lies well over its true edge at this k-point.", "hops": [{"hop": "H moves among the metals", "saddles_on_the_way": 2, "at_the_highest": "a rearrangement on the way", "H_moves_Å": [2.4], "film's_change": {"furthest_move": "O by 1.86 Å", "move_over_0.5_Å": "2 O and 1 In", "bonds_broken": "2 Ga–O", "bonds_made": "2 In–O, 1 Ga–O and 1 Sn–O"}, "saddle": {"its_unstable_mode_moves_most": "O", "hydrogen": [{"nearest_O_Å": 2.203, "its_metals": "In at 1.77 Å (4 O), Ga at 1.81 Å (4 O)", "Bader_charge_e": -0.42}], "moving_O's_metals": "In at 2.05 Å (5 O), In at 2.09 Å (5 O), Ga at 2.17 Å (5 O)", "atoms_within_3.5_Å_of_the_moving_O_xyz": "O 0.00 0.00 0.00; In 0.89 -1.65 0.83; In -1.20 1.19 1.22; Ga 0.02 -0.60 -2.09; Ga 2.11 0.97 -0.85; O 0.73 1.14 -2.11; O 0.87 -2.16 -1.35; O 2.75 -0.47 0.21; O -2.45 1.29 -0.60; O 0.50 1.74 2.46; H -1.11 -2.86 -0.67; O -1.21 -0.22 2.89; O -1.77 -0.74 -2.54; O 1.61 -0.85 2.75", "imaginary_wavenumber_cm⁻¹": 99}, "end": {"hydrogen_is": "H on metal", "hydrogen": [{"nearest_O_Å": 2.379, "its_metals": "Ga at 1.56 Å (3 O), In at 1.99 Å (5 O)", "Bader_charge_e": -0.44}]}, "end_over_the_start_eV": {"r²SCAN": -0.48, "HSE06": -0.37, "DD-PBE0": -0.36, "HISS": -0.31, "HSE06, relaxed": -0.37}, "barrier_eV": {"r²SCAN": 0.27, "HSE06": 0.38, "DD-PBE0": 0.41, "HISS": 0.56, "HSE06, relaxed": 0.38}, "barrier's_range_across_methods": {"eV": 0.29, "percent_of_their_mean": 73}, "repeats": [{"method": "r²SCAN in VASP 6.6.1, with its usual PAW potentials (In_d, Ga_d, Sn_d, O and H), at 600 eV and at the same k-point and structures. Where a filled level lies within 0.5 eV of the conduction edge, the lower of a singlet and a triplet is taken. A charged cell's PBEsol start warns of BRMIX, as it begins from neutral atoms.", "barrier_eV": 0.19}], "zero-point_change_eV": -0.04, "rates": {"100 °C": {"prefactor_THz": 27.0, "log10_of_the_rate_per_second": {"r²SCAN": 9.8, "HSE06": 8.3, "DD-PBE0": 8.0, "HISS": 5.9, "HSE06, relaxed": 8.3}, "range_in_decades": 3.9, "H's_rate_over_D's": 0.8}, "250 °C": {"prefactor_THz": 26.0, "log10_of_the_rate_per_second": {"r²SCAN": 10.8, "HSE06": 9.7, "DD-PBE0": 9.5, "HISS": 8.0, "HSE06, relaxed": 9.7}, "range_in_decades": 2.8, "H's_rate_over_D's": 0.9}, "400 °C": {"prefactor_THz": 25.0, "log10_of_the_rate_per_second": {"r²SCAN": 11.4, "HSE06": 10.5, "DD-PBE0": 10.4, "HISS": 9.2, "HSE06, relaxed": 10.6}, "range_in_decades": 2.2, "H's_rate_over_D's": 0.9}}}, {"hop": "from H on metal to a hydroxyl", "saddles_on_the_way": 1, "H_moves_Å": [1.94], "film's_change": {"furthest_move": "In by 0.92 Å", "move_over_0.5_Å": "3 In, 1 O and 1 Ga", "bonds_broken": "5 In–O", "bonds_made": "3 In–O, 1 Ga–O and 1 Sn–O"}, "saddle": {"its_unstable_mode_moves_most": "H", "hydrogen": [{"nearest_O_Å": 1.389, "next_O_Å": 2.65, "between_those_O_Å": 3.23, "nearest_O's_metals": "Ga at 1.96 Å (4 O), Ga at 1.99 Å (4 O), In at 2.42 Å (5 O)", "its_metals": "In at 1.81 Å (4 O), In at 2.43 Å (5 O)", "Bader_charge_e": 0.05}], "atoms_within_3.5_Å_of_the_moving_H_xyz": "H 0.00 0.00 0.00; O 1.23 -0.07 -0.65; In -1.49 -0.40 0.94; Ga 0.76 -1.93 -1.17; In 1.71 0.55 1.64; Ga 0.85 1.50 -1.76; O 0.61 -0.96 2.39; O -0.98 1.41 -2.03; O 1.19 2.39 0.87; O -0.56 -1.66 -2.42; O -2.79 -1.64 -0.19; O -3.21 0.94 0.16; Ga -2.47 2.09 -1.13; O -0.18 -3.42 -0.51", "imaginary_wavenumber_cm⁻¹": 719}, "end": {"hydrogen_is": "a hydroxyl", "hydrogen": [{"nearest_O_Å": 0.988, "next_O_Å": 2.79, "between_those_O_Å": 3.21, "nearest_O's_metals": "Ga at 1.99 Å (4 O), Ga at 2.01 Å (4 O)", "Bader_charge_e": 0.49}], "trapped_electrons": {"of_the_highest_filled_level": "In with 3 O has 24% (and gains 0.88 e), In with 4 O has 5% (and gains 0.22 e)", "closest_of_those_metals": "In–In at 2.95 Å, against 3.07 in the perfect film"}}, "end_over_the_start_eV": {"r²SCAN": 0.07, "HSE06": 0.02, "DD-PBE0": 0.04, "HISS": 0.22, "HSE06, relaxed": 0.01}, "barrier_eV": {"r²SCAN": 0.73, "HSE06": 0.87, "DD-PBE0": 0.92, "HISS": 1.21, "HSE06, relaxed": 0.85}, "barrier's_range_across_methods": {"eV": 0.48, "percent_of_their_mean": 53}, "zero-point_change_eV": -0.12, "rates": {"100 °C": {"prefactor_THz": 3800.0, "log10_of_the_rate_per_second": {"r²SCAN": 5.8, "HSE06": 3.8, "DD-PBE0": 3.2, "HISS": -0.7, "HSE06, relaxed": 4.1}, "range_in_decades": 6.5, "H's_rate_over_D's": 2.0}, "250 °C": {"prefactor_THz": 1900.0, "log10_of_the_rate_per_second": {"r²SCAN": 8.3, "HSE06": 6.9, "DD-PBE0": 6.4, "HISS": 3.7, "HSE06, relaxed": 7.0}, "range_in_decades": 4.6, "H's_rate_over_D's": 1.6}, "400 °C": {"prefactor_THz": 1300.0, "log10_of_the_rate_per_second": {"r²SCAN": 9.7, "HSE06": 8.6, "DD-PBE0": 8.3, "HISS": 6.1, "HSE06, relaxed": 8.7}, "range_in_decades": 3.6, "H's_rate_over_D's": 1.5}}, "notes": ["At the end, in r²SCAN, the highest filled level lies over the conduction edge or within 0.3 eV of it, so in a larger cell the band may take its electrons.", "Its prefactor is unusually large, as the modes are much softer at the saddle. The harmonic rate may be too high."]}]}], "note_on_the_runs": "A run of rough relaxations has up to four, with the time of all and the steps of the longest.", "run_times": ["rough r²SCAN relaxations of a search, in our DFT code, 17 runs (153 atoms): 163 to 1,274 s each on 4 vCPUs (AMD EPYC, AMD EPYC 9755, Intel Xeon).", "rough r²SCAN bands, with their saddles and descents, in our DFT code, 44 runs (153 atoms): 157 to 4,003 s each on 4 vCPUs (AMD EPYC, AMD EPYC 9755, Intel Xeon).", "r²SCAN saddle search and single point, in our DFT code, 6 runs (153 atoms): 188 to 534 s each on 8 vCPUs (AMD EPYC, AMD EPYC 9755, Intel Xeon).", "single points in HSE06, DD-PBE0, HISS, with the search for lower states, in our DFT code, 10 runs (153 atoms): 37 to 61 s each on one H100.", "HSE06 saddle search and single point, in our DFT code, 5 runs (153 atoms): 28 to 34 s each on one H100.", "r²SCAN relaxation and single point, in our DFT code, 5 runs (153 atoms): 149 to 426 s each on 8 vCPUs (AMD EPYC, AMD EPYC 9755, Intel Xeon).", "HSE06 relaxation and single point, in our DFT code, 5 runs (153 atoms): 21 to 30 s each on one H100.", "the whole cell's rough r²SCAN force constants, by finite differences, in our DFT code, 8 runs (153 atoms): 135 to 167 s each on one H100.", "single points in r²SCAN, HSE06, DD-PBE0, HISS, with the search for lower states, in our DFT code, 2 runs (153 atoms): 43 to 44 s each on one H100."]}